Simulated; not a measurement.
{"formula": "Bi4O4Se3", "space_group": "Amm2", "property": "spontaneous polarisation and its reversal", "method": {"name": "r²SCAN, by the Berry phase along a path from a relaxed non-polar structure, at 0 K", "program": "The DFT code, with our own scripts for that structure, the path, the branch and the barrier", "known_error": "In our tests on 22 ferroelectric phases, the polarisation at 0 K was typically 28% from the one measured at finite temperature and usually too high, by half or more in all five with barriers under 5 meV per atom. At worst it was 6.6 times the measured one in SrBi₂Ta₂O₉ and 3.5 times in Sn₂P₂S₆, or 1.9 and 2.3 times other published values, which we took up only after seeing those misses. No measurement tests the barrier or the field."}, "notes": ["The polarisation is the change from the reference, a non-polar structure halfway to the reversed crystal, on the one branch that the Berry phase follows over 6 points of a path from there to the crystal, which are interpolated and not relaxed. It is the charge that this route carries, and one that moves other atoms, or turns whole molecules, can give another size or the opposite sign.", "The reference was relaxed with its symmetry held, and is given with its own axes, origin and order of sites.", "The reference is the top of the path. Another route could be easier.", "The ideal field comes from the path's steepest slope of the energy against the polarisation, with the whole crystal turning over at once. Real crystals switch at far lower fields, by moving the walls between domains, if they don't break down first.", "Where a cation has a lone pair, as Pb, Bi and Sn can, r²SCAN can greatly overstate the polar distortion, as it did in PbTiO₃ and Sn₂P₂S₆.", "Spin–orbit coupling, which the path leaves out, may narrow the gap along it, and if it closes the gap the polarisation doesn't hold.", "The remaining notes are on the crystal's structure and ground state.", "The ground state's two gaps alone don't show whether spin–orbit coupling has inverted the bands.", "Without spin–orbit coupling, the gap in r²SCAN of a compound of Pb, Bi or Po can be far wider than the real one, as it is in PbTe and Bi₂Te₃.", "With spin–orbit coupling a gap in r²SCAN is usually too narrow, unless the bands are inverted, so it needn't be nearer the real one than the gap without."], "structure": {"cell": {"a": 8.379, "b": 3.923, "c": 13.283}, "sites": [["Bi", "2a", 0, 0, 0], ["Bi", "2b", 0.5, 0, 0.0165], ["Bi", "4c", 0.2324, 0, 0.6879], ["O", "2a", 0, 0, 0.5824], ["O", "2b", 0.5, 0, 0.612], ["O", "4c", 0.2402, 0, 0.0848], ["Se", "2a", 0, 0, 0.2968], ["Se", "4c", 0.3542, 0, 0.3516]], "relaxed_in": "r²SCAN", "starting_structure": "a calculated one, made by putting other elements into a structure from the Materials Project or the Crystallography Open Database and relaxing it with the learned potential PET-OMat"}, "values": {"spontaneous_polarisation_μC_per_cm2": 22.5, "switching_barrier_upper_bound_meV_per_atom": 4.6, "polar_well_depth_upper_bound_meV_per_atom": 4.6, "ideal_switching_field_upper_bound_MV_per_cm": 2.7, "its_components_along_the_axes_μC_per_cm2": {"c": 22.5}, "quanta_between_branches_μC_per_cm2": {"c": 97.5}, "shifts_along_the_polarisation_Å": {"Bi1": 0.08, "Bi2": 0.12, "Bi3": 0.09, "O1": -0.01, "O2": 0.03, "O3": -0.01, "Se1": -0.15, "Se2": -0.08}, "reference_band_gap_eV": 0.81, "reference_energy_above_the_crystal_meV_per_atom": 4.6, "reference_structure": {"space_group": "C2/m", "cell": {"a": 13.207, "b": 3.936, "c": 8.317, "beta": 93.96}, "sites": [["Bi", "4i", 0.3338, 0, 0.8697], ["Bi", "4i", 0.3472, 0, 0.3964], ["O", "4i", 0.2424, 0, 0.6164], ["O", "4i", 0.2685, 0, 0.1373], ["Se", "2a", 0, 0, 0], ["Se", "4i", 0.0327, 0, 0.3182]]}}, "ground_state": {"method": "r²SCAN", "program": "dft", "energy_above_hull_meV_per_atom": 49, "magnetic_order": "none"}, "notes_on_the_results": {"notes": ["The shifts of the crystal's sites run from the reference to the crystal, and are measured from the mean of the O atoms. The largest shift in any direction is 0.50 Å, of Se.", "The path has a gap at every point that was calculated."]}, "run_times": {"this_property": ["r²SCAN relaxation (11 atoms, 96 k-points, 8 steps): 26 s on 16 vCPUs (AMD EPYC).", "r²SCAN single point (11 atoms, 200 k-points): 16 s on 4 vCPUs (Intel Xeon).", "r²SCAN single point with band energies (11 atoms, 108 k-points, bands at 169 k-points): 12 s on 16 vCPUs (AMD EPYC).", "r²SCAN single point with band energies, 2 runs (11 atoms, 108 k-points): 17 s (bands at 41 k-points) and 31 s (bands at 30 k-points) on 4 vCPUs (Intel Xeon).", "r²SCAN single point with Berry-phase polarisation, 5 runs (11 atoms, 256 k-points): 30 to 88 s each on 16 vCPUs, summing to 4.2 min.", "r²SCAN single point with Berry-phase polarisation (11 atoms, 256 k-points): 78 s on 4 vCPUs (Intel Xeon).", "Together these used 87 vCPU-minutes."]}}